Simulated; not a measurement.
{"formula": "Pr2ZnGeO6", "space_group": "R-3", "property": "relaxed structure and formation energy", "method": {"name": "r²SCAN", "program": "our DFT code", "known_error": "On compounds of trivalent lanthanides with 4f in the core in our tests, it missed measured volumes by 1.5% and five formation enthalpies by 0.1 eV per atom on average. Its competing phases and elements may have used any of our builds. Put on one zero, their energies agreed within 0.13 meV per atom in nine of ten, but about one magnetic run in fifty ended in another state."}, "notes": ["A learned potential took the relaxation's first steps, and DFT finished it. No distortion of lower symmetry was looked for, except any that an order of spins or orbitals brings, so the crystal may be unstable against one.", "The hull is built from a list of measured and predicted phases of these elements, in the same method. Most of those were relaxed by a learned potential and then loosely by DFT, which in a few left the potential's cell as it was.", "Through its 9 O, Pr shares faces with 1 Zn and 1 Ge, edges with 6 Pr, 3 Zn and 3 Ge, and corners with 6 Pr. Through its 6 O, Zn shares faces with 2 Pr, edges with 6 Pr, and corners with 6 Ge. Through its 6 O, Ge shares faces with 2 Pr, edges with 6 Pr, and corners with 6 Zn.", "The formation energy is relative to double hcp Pr, hcp Zn, diamond Ge and O₂ molecules.", "Our list of phases has no other structure of this formula, so none was compared.", "Pr is calculated as trivalent, with its 4f electrons held in the core, so their moment and levels are left out. Its PAW file is pslibrary's, regenerated with an added f projector that was set by agreement with VASP.", "Holding 4f in the core leaves false steps in formation energy from one lanthanide to the next. In our tests against measurement, and relative to La₂O₃, the sesquioxides in plain r²SCAN are bound too weakly by 0.4 eV for each Pr, 0.25 for Nd and 0.1 for Sm, and too strongly by up to 0.1 for Tb to Er and 0.2 for Tm. Gd's and Lu's, with 4f in the valence, are 0.15 and 0.2 too weak on that scale. The steps are smaller in alloys. The energy above the hull mostly cancels these steps. A frozen 4f shell overstates the lanthanides' contraction. In our r²SCAN tests against measured cells, insulators' volumes were typically 2% too large with Pr or Nd and 1 to 2% too small with Dy to Tm, against 0.5% too large with Y, La or Lu. Pr's filled 4f level can really lie above the anions' bands, and narrow the gap greatly. Pr₂O₃'s measured optical gap is 3.9 eV (quoted by Boust et al., arXiv:2110.00400), while in our test HSE06 gave 5.3 with Pr's 4f shell frozen.", "The gap in r²SCAN is usually too narrow, unless a real 4f level lies inside it."], "values": {"formation_energy_eV_per_atom": -2.742, "energy_above_hull_meV_per_atom": 19, "band_gap_eV": 4.17, "gap_is_direct": false, "least_direct_gap_eV": 4.18, "density_g_per_cm3": 7.3, "volume_Å3_per_atom": 11.73, "magnetic_order_without_4f_moments": "none", "dimensions_of_bonding": 3, "is_polar": false, "nearest_neighbours_Å": {"Ge–O": 1.89, "Zn–O": 2.07, "Pr–O": 2.39}, "neighbours": {"Pr": "9 O (3 at 2.39, 3 at 2.70 and 3 at 2.80 Å) [3 more O at 3.17 Å]", "Zn": "6 O at 2.07 Å [ZnO₆ octahedron, angles 87 to 93°]", "Ge": "6 O at 1.89 Å [GeO₆ octahedron]", "O": "1 Ge at 1.89 Å, 1 Zn at 2.07 Å (Ge–O–Zn 157°) and 3 Pr (1 at 2.39, 1 at 2.70 and 1 at 2.80 Å)"}, "shortest_distances_of_other_pairs_Å": {"Pr–Ge": 3.27, "Pr–Zn": 3.31, "Pr–Pr": 3.87, "Zn–Ge": 3.89}, "lowest_mixture_of_other_formulas": [{"formula": "Pr2GeO5", "space_group": "P2_1/c", "share_of_atoms": 0.8, "formation_energy_eV_per_atom": -3.043, "structure_is_by_analogy": true}, {"formula": "ZnO", "space_group": "P6_3mc", "share_of_atoms": 0.2, "formation_energy_eV_per_atom": -1.636, "structure_is_from": "the Materials Project"}], "energy_above_that_mixture_meV_per_atom": 19}, "structure": {"cell": {"a": 5.554, "c": 13.17}, "sites": [["Pr", "6c", 0, 0, 0.2514], ["Zn", "3a", 0, 0, 0], ["Ge", "3b", 0, 0, 0.5], ["O", "18f", 0.0195, 0.4401, 0.2481]], "relaxed_in": "r²SCAN", "before_relaxation": {"source": "a calculated one from the Alexandria database", "space_group": "R-3", "cell": {"a": 5.626, "c": 13.268}, "sites": [["Pr", "6c", 0, 0, 0.2525], ["Zn", "3a", 0, 0, 0], ["Ge", "3b", 0, 0, 0.5], ["O", "18f", 0.021, 0.4337, 0.2487]]}}, "notes_on_the_results": {"notes": ["No moments survive from a start with parallel spins.", "The band gap is indirect, from a point near k = (0, 0.29, 0.57) to Γ. The least direct gap lies at Γ. Here k is in the reciprocal axes of the conventional cell."]}, "run_times": {"relaxation_and_ground_state": ["The learned potential PET-OMat, first guess at the structure, which DFT may not use (10 atoms): 11 s on 4 vCPUs (AMD EPYC).", "Our DFT code, r²SCAN single point, 2 runs (10 atoms): 14 s (80 k-points, spin-polarised) and 16 s (7×7×7 k-mesh) on 4 vCPUs (Intel Xeon).", "Our DFT code, r²SCAN relaxation (10 atoms, 80 k-points, 5 steps): 15 s on 4 vCPUs (Intel Xeon).", "Our DFT code, r²SCAN single point with band energies, 2 runs (10 atoms, 80 k-points): 11 s (bands at 12 k-points) and 13 s (bands at 91 k-points) on 4 vCPUs (Intel Xeon).", "Together these used 5.3 vCPU-minutes."]}}